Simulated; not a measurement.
{"formula": "Zn3Sb2(NH3)12S8·2NH3", "space_group": "P-1", "property": "electric field gradients and quadrupole couplings", "method": {"name": "r²SCAN+rVV10", "program": "dft", "known_error": "In our tests on 74 crystals, 83 quadrupole couplings of various elements lay typically 10% from the measured ones, and within 25% four times in five, though small ones can be far off."}, "notes": ["The gradients are for atoms at rest. Vzz is the tensor's principal value of largest size. A coupling is the size of eQVzz/h, for the isotope's tabulated quadrupole moment Q (Stone, IAEA, INDC(NDS)-0833, 2021). A site's number counts its element's sites in the structure's order.", "Spin–orbit coupling is left out, which can move the gradients at and beside Sb. In our tests it moved some heavy elements' by next to nothing, and Bi's in Bi₂Se₃ by over half.", "Our tests had no ²H, and no ¹⁴N in a molecule. Where water or a CH₃, NH₃ or NH₄ group turns, a measured coupling is an average, and can be far smaller.", "The remaining notes are on the crystal's structure and ground state.", "In a crystal of molecules, the gap in r²SCAN+rVV10 was typically 35 to 45% narrower than by G₀W₀ in our tests."], "structure": {"cell": {"a": 7.525, "b": 8.11, "c": 12.834, "alpha": 81.85, "beta": 86.02, "gamma": 75.29}, "sites": [["Zn", "1a", 0, 0, 0], ["Zn", "2i", 0.3641, 0.272, 0.5386], ["Sb", "2i", 0.2772, 0.3267, 0.2605], ["N", "2i", 0.0331, 0.7259, 0.9894], ["N", "2i", 0.1646, 0.0171, 0.8516], ["N", "2i", 0.1775, 0.1282, 0.5628], ["N", "2i", 0.2069, 0.5144, 0.5468], ["N", "2i", 0.2542, 0.9233, 0.0849], ["N", "2i", 0.3023, 0.4099, 0.8234], ["N", "2i", 0.4712, 0.7834, 0.3382], ["H", "2i", 0.0702, 0.6546, 0.0601], ["H", "2i", 0.0842, 0.3001, 0.0319], ["H", "2i", 0.0675, 0.178, 0.6096], ["H", "2i", 0.0988, 0.9743, 0.7979], ["H", "2i", 0.0939, 0.5139, 0.596], ["H", "2i", 0.1338, 0.6803, 0.9362], ["H", "2i", 0.1296, 0.1188, 0.4913], ["H", "2i", 0.1741, 0.138, 0.8225], ["H", "2i", 0.1643, 0.5709, 0.4733], ["H", "2i", 0.1675, 0.4441, 0.8041], ["H", "2i", 0.2408, 0.8449, 0.1529], ["H", "2i", 0.2372, 0.0065, 0.5966], ["H", "2i", 0.2981, 0.0242, 0.1038], ["H", "2i", 0.2948, 0.9395, 0.8559], ["H", "2i", 0.2769, 0.5903, 0.5754], ["H", "2i", 0.3083, 0.3869, 0.9033], ["H", "2i", 0.3573, 0.8553, 0.0408], ["H", "2i", 0.3533, 0.5149, 0.8015], ["H", "2i", 0.3722, 0.7159, 0.3435], ["H", "2i", 0.4006, 0.9094, 0.3246], ["H", "2i", 0.4514, 0.2524, 0.7286], ["S", "2i", 0.0845, 0.1451, 0.3098], ["S", "2i", 0.12, 0.6107, 0.2774], ["S", "2i", 0.4124, 0.306, 0.0943], ["S", "2i", 0.4766, 0.7502, 0.6196]], "relaxed_in": "r²SCAN+rVV10", "starting_structure": "a calculated one from the Materials Project"}, "values": {"sites": {"Zn1": {"Vzz_1e21_V_per_m2": -1.46, "asymmetry": 0.26, "isotope": "67Zn", "quadrupole_coupling_size_MHz": 4.3, "highest_NQR_line_MHz": 1.27}, "Zn2": {"Vzz_1e21_V_per_m2": -0.94, "asymmetry": 0.55, "isotope": "67Zn", "quadrupole_coupling_size_MHz": 2.76, "highest_NQR_line_MHz": 0.788}, "Sb": {"Vzz_1e21_V_per_m2": 8.97, "asymmetry": 0.52, "Vzz_axis": "towards a neighbouring S", "isotope": "121Sb", "quadrupole_coupling_size_MHz": 118, "highest_NQR_line_MHz": 33.7}, "N1": {"Vzz_1e21_V_per_m2": -6.39, "asymmetry": 0.06, "isotope": "14N", "quadrupole_coupling_size_MHz": 3.16, "highest_NQR_line_MHz": 2.42}, "N2": {"Vzz_1e21_V_per_m2": -6.21, "asymmetry": 0.08, "isotope": "14N", "quadrupole_coupling_size_MHz": 3.07, "highest_NQR_line_MHz": 2.36}, "N3": {"Vzz_1e21_V_per_m2": -4.66, "asymmetry": 0.17, "isotope": "14N", "quadrupole_coupling_size_MHz": 2.31, "highest_NQR_line_MHz": 1.83}, "N4": {"Vzz_1e21_V_per_m2": -4.85, "asymmetry": 0.08, "isotope": "14N", "quadrupole_coupling_size_MHz": 2.4, "highest_NQR_line_MHz": 1.84}, "N5": {"Vzz_1e21_V_per_m2": -6.05, "asymmetry": 0.07, "isotope": "14N", "quadrupole_coupling_size_MHz": 2.99, "highest_NQR_line_MHz": 2.29}, "N6": {"Vzz_1e21_V_per_m2": -7.29, "asymmetry": 0.03, "isotope": "14N", "quadrupole_coupling_size_MHz": 3.6, "highest_NQR_line_MHz": 2.73}, "N7": {"Vzz_1e21_V_per_m2": -4.2, "asymmetry": 0.28, "isotope": "14N", "quadrupole_coupling_size_MHz": 2.08, "highest_NQR_line_MHz": 1.7}, "H1": {"Vzz_1e21_V_per_m2": 3.47, "asymmetry": 0.1, "isotope": "2H", "quadrupole_coupling_size_MHz": 0.24, "highest_NQR_line_MHz": 0.186}, "H2": {"Vzz_1e21_V_per_m2": 3.38, "asymmetry": 0.11, "isotope": "2H", "quadrupole_coupling_size_MHz": 0.233, "highest_NQR_line_MHz": 0.181}, "H3": {"Vzz_1e21_V_per_m2": 3.46, "asymmetry": 0.09, "isotope": "2H", "quadrupole_coupling_size_MHz": 0.239, "highest_NQR_line_MHz": 0.184}, "H4": {"Vzz_1e21_V_per_m2": 3.39, "asymmetry": 0.1, "isotope": "2H", "quadrupole_coupling_size_MHz": 0.234, "highest_NQR_line_MHz": 0.181}, "H5": {"Vzz_1e21_V_per_m2": 3.23, "asymmetry": 0.09, "isotope": "2H", "quadrupole_coupling_size_MHz": 0.223, "highest_NQR_line_MHz": 0.173}, "H6": {"Vzz_1e21_V_per_m2": 3.61, "asymmetry": 0.08, "isotope": "2H", "quadrupole_coupling_size_MHz": 0.249, "highest_NQR_line_MHz": 0.192}, "H7": {"Vzz_1e21_V_per_m2": 3.04, "asymmetry": 0.08, "isotope": "2H", "quadrupole_coupling_size_MHz": 0.21, "highest_NQR_line_MHz": 0.162}, "H8": {"Vzz_1e21_V_per_m2": 3.6, "asymmetry": 0.08, "isotope": "2H", "quadrupole_coupling_size_MHz": 0.249, "highest_NQR_line_MHz": 0.192}, "H9": {"Vzz_1e21_V_per_m2": 3.28, "asymmetry": 0.09, "isotope": "2H", "quadrupole_coupling_size_MHz": 0.227, "highest_NQR_line_MHz": 0.175}, "H10": {"Vzz_1e21_V_per_m2": 3.5, "asymmetry": 0.12, "isotope": "2H", "quadrupole_coupling_size_MHz": 0.242, "highest_NQR_line_MHz": 0.189}, "H11": {"Vzz_1e21_V_per_m2": 3.45, "asymmetry": 0.08, "isotope": "2H", "quadrupole_coupling_size_MHz": 0.239, "highest_NQR_line_MHz": 0.184}, "H12": {"Vzz_1e21_V_per_m2": 3.29, "asymmetry": 0.09, "isotope": "2H", "quadrupole_coupling_size_MHz": 0.228, "highest_NQR_line_MHz": 0.176}, "H13": {"Vzz_1e21_V_per_m2": 3.38, "asymmetry": 0.09, "isotope": "2H", "quadrupole_coupling_size_MHz": 0.234, "highest_NQR_line_MHz": 0.18}, "H14": {"Vzz_1e21_V_per_m2": 3.35, "asymmetry": 0.1, "isotope": "2H", "quadrupole_coupling_size_MHz": 0.232, "highest_NQR_line_MHz": 0.179}, "H15": {"Vzz_1e21_V_per_m2": 3.24, "asymmetry": 0.09, "isotope": "2H", "quadrupole_coupling_size_MHz": 0.224, "highest_NQR_line_MHz": 0.173}, "H16": {"Vzz_1e21_V_per_m2": 3.54, "asymmetry": 0.11, "isotope": "2H", "quadrupole_coupling_size_MHz": 0.245, "highest_NQR_line_MHz": 0.19}, "H17": {"Vzz_1e21_V_per_m2": 3.54, "asymmetry": 0.09, "isotope": "2H", "quadrupole_coupling_size_MHz": 0.245, "highest_NQR_line_MHz": 0.189}, "H18": {"Vzz_1e21_V_per_m2": 3.61, "asymmetry": 0.1, "isotope": "2H", "quadrupole_coupling_size_MHz": 0.249, "highest_NQR_line_MHz": 0.193}, "H19": {"Vzz_1e21_V_per_m2": 3.28, "asymmetry": 0.07, "isotope": "2H", "quadrupole_coupling_size_MHz": 0.227, "highest_NQR_line_MHz": 0.174}, "H20": {"Vzz_1e21_V_per_m2": 3.36, "asymmetry": 0.06, "isotope": "2H", "quadrupole_coupling_size_MHz": 0.232, "highest_NQR_line_MHz": 0.178}, "H21": {"Vzz_1e21_V_per_m2": 2.71, "asymmetry": 0.07, "isotope": "2H", "quadrupole_coupling_size_MHz": 0.187, "highest_NQR_line_MHz": 0.144}, "S1": {"Vzz_1e21_V_per_m2": 20.3, "asymmetry": 0.06, "isotope": "33S", "quadrupole_coupling_size_MHz": 34.0, "highest_NQR_line_MHz": 17.0}, "S2": {"Vzz_1e21_V_per_m2": 18.7, "asymmetry": 0.1, "isotope": "33S", "quadrupole_coupling_size_MHz": 31.4, "highest_NQR_line_MHz": 15.7}, "S3": {"Vzz_1e21_V_per_m2": 20.2, "asymmetry": 0.08, "isotope": "33S", "quadrupole_coupling_size_MHz": 34.0, "highest_NQR_line_MHz": 17.0}, "S4": {"Vzz_1e21_V_per_m2": 15.4, "asymmetry": 0.61, "isotope": "33S", "quadrupole_coupling_size_MHz": 25.8, "highest_NQR_line_MHz": 13.7}}}, "ground_state": {"method": "r²SCAN+rVV10", "program": "dft", "energy_above_hull_meV_per_atom": 0, "magnetic_order": "none"}, "notes_on_the_results": {"notes": ["By Löwdin's projections, Sb's p orbital along the axis of Vzz holds 0.83 electrons, and the two across it 0.84 each on average. These counts move charge from anions to cations, so they compare only between sites with like neighbours, and to about 0.03 electron. In our tests an imbalance of under 0.2 electron followed the gradient poorly."]}, "run_times": {"this_property": ["r²SCAN+rVV10 single point with electric field gradients (69 atoms, 60 k-points): 62 s on 16 vCPUs (Intel Xeon).", "r²SCAN+rVV10 single point (69 atoms, 60 k-points): 2.3 min on 16 vCPUs (Intel Xeon).", "Together these used 53 vCPU-minutes."]}}